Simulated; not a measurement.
{"formula": "C4N4S3", "space_group": "Pbcn", "property": "orbital make-up of the electronic states", "method": {"name": "r²SCAN+rVV10, with Löwdin's projections of the states", "program": "our DFT code", "known_error": "In our tests on 61 crystals, our DFT code and VASP agreed within 0.05 eV on a centre and 1 point on a share nine times in ten, but another choice of orbitals often changes a share by 10 to 60% of itself, and typically moves a centre by 0.1 eV, or by 0.3 for an early metal's d and 0.7 for a metal's p."}, "notes": ["Our DFT code projects the states on free atoms' orbitals, made orthogonal by Löwdin's method, and our own script averages over energy, so counts and shares are approximate.", "A shell's centre is the mean energy of the middle 80% of its filled states, over all its element's atoms, and its marks are the means around their 10% and 90% points. Its count includes its share of the bonds, so a formally empty shell has one too.", "What a shell has below the lowest energy that is counted, as in the 2s bands of N, O and F, is left out, so its count can be short.", "Energies are from the valence-band top, and states are counted down to −12 eV. A shell may have gaps between its marks, so its centre is a mean and needn't be a level. Weight in a distant band can pull a mark far out, and the centre too.", "The shares of the highest filled and the lowest empty state are means over any states that are degenerate with them. Those within 0.3 eV can differ, since a flatter band nearby can outweigh that state.", "The rest of the states lies in shells that aren't named, such as most elements' outer s, or in no orbital, as between the atoms.", "The remaining notes are on the crystal's structure and ground state.", "In a crystal of molecules, the gap in r²SCAN+rVV10 was typically 35 to 45% narrower than by G₀W₀ in our tests."], "structure": {"cell": {"a": 3.774, "b": 16.702, "c": 10.761}, "sites": [["C", "8d", 0.0888, 0.086, 0.193], ["C", "8d", 0.1835, 0.0105, 0.1425], ["N", "8d", 0.164, 0.2482, 0.1389], ["N", "8d", 0.231, 0.4493, 0.1017], ["S", "4c", 0, 0.2959, 0.25], ["S", "8d", 0.2355, 0.1593, 0.0935]], "relaxed_in": "r²SCAN+rVV10", "starting_structure": "a measured one from the Crystallography Open Database"}, "values": {"filled_shells": {"C 2p": {"electrons_per_atom": 2.6, "centre_eV": -5.18, "lower_mark_eV": -9.9, "upper_mark_eV": -1.3}, "N 2p": {"electrons_per_atom": 3.6, "centre_eV": -3.34, "lower_mark_eV": -7.1, "upper_mark_eV": -0.8}, "S 3p": {"electrons_per_atom": 3.2, "centre_eV": -4.04, "lower_mark_eV": -8.6, "upper_mark_eV": -0.4}}, "shares_within_0.3_eV_of_the_valence_band_top_percent": {"N 2p": 42, "S 3p": 34, "C 2p": 21, "the rest": 3}, "shares_within_0.3_eV_of_the_conduction_band_bottom_percent": {"S 3p": 38, "N 2p": 36, "C 2p": 20, "the rest": 6}, "shares_of_the_highest_filled_state_percent": {"N 2p": 45, "S 3p": 31, "C 2p": 20, "the rest": 4}, "shares_of_the_lowest_empty_state_percent": {"S 3p": 34, "N 2p": 32, "C 2p": 29, "the rest": 5}}, "ground_state": {"method": "r²SCAN+rVV10", "program": "our DFT code", "energy_above_hull_meV_per_atom": 564, "magnetic_order": "none"}, "notes_on_the_results": {"notes": ["The remaining notes are on the crystal's structure and ground state.", "Its volume ends 5% smaller than in the measured structure from which it began. The calculation leaves out thermal and zero-point expansion."]}, "run_times": {"this_property": ["Our DFT code, r²SCAN+rVV10 single point with density of states (44 atoms, 63 k-points, 360-point k-mesh for the density of states): 86 s on 16 vCPUs (Intel Xeon)."]}}